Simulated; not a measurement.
{"formula": "Ba3Nb0.5As1.5O8", "space_group": "R-3m", "property": "random alloy", "of": {"alloy": "Ba3(Nb1-xAsx)2O8", "x": 0.75}, "method": {"name": "r²SCAN on a special quasirandom cell of 130 atoms, at 0 K and without the entropy of mixing; the gap is HSE06's without spin–orbit coupling, self-consistent on one k-point, plus what a dense mesh adds in the end members, and with degenerate band edges averaged", "program": "The DFT code, and icet 4.0 for the arrangement", "known_error": "In our tests on 35 oxides of early transition metals to which it gave over 4 eV, HSE06's gap was always wider than the measured one, mostly an edge of absorption, by 1.0 eV on average; in 15 alloys, mostly of tetrahedral semiconductors, its bowing was 0.2 eV off on average."}, "notes": ["In our tests two codes' mixing energies differed by up to 1.3 meV per atom, which here would be 0.05 eV in the interaction parameter.", "The distances are means over each shared site's 4 nearest atoms.", "Coordinates of k are in the reciprocal axes of the conventional cell."], "structure": {"cell": {"a": 5.85, "c": 21.314}, "sites": [["Ba", "3a", 0, 0, 0], ["Ba", "6c", 0, 0, 0.2046], [{"Nb": 0.25, "As": 0.75}, "6c", 0, 0, 0.4067], ["O", "6c", 0, 0, 0.3258], ["O", "18h", 0.1613, 0.8387, 0.5659]], "relaxed_in": "r²SCAN", "starting_structure": "one between the relaxed Ba3Nb2O8 and Ba3(AsO4)2, both begun in the structure of Ba3Nb2O8, which is a measured one from the Crystallography Open Database"}, "values": {"band_gap_eV": 6.31, "band_gap_with_spin_orbit_eV": 6.3, "gap_type": "indirect", "valence_top_at": "zone-boundary point k = (0, 0, 1.5)", "conduction_bottom_at": "Γ", "least_direct_gap_eV": 6.51, "bowing_at_this_x_eV": -0.27, "end_members_gaps_in_this_structure_eV": {"Ba3Nb2O8": 6.14, "Ba3(AsO4)2": 6.28}, "mixing_energy_meV_per_atom": 2.2, "interaction_parameter_eV_per_shared_site": 0.077, "formation_energy_eV_per_atom": -2.681, "density_g_per_cm3": 5.51, "volume_Å3_per_atom": 16.2, "volume_above_vegards_law_percent": -0.1, "mean_nearest_neighbour_distances_Å": {"Nb–O": 1.84, "As–O": 1.7}}, "ground_state": {"method": "r²SCAN", "program": "dft", "energy_above_hull_meV_per_atom": 8}, "notes_on_the_results": {"notes": ["By a learned potential, Ba3Nb2O8 would distort in this structure and gain 2 meV per atom. Its energy and volume leave that out, while the alloy's cell was free to distort, so the mixing energy may be too low, and the departure from Vegard's law may be the distortion's.", "Among measured and predicted phases the hull is of Ba3(AsO4)2 (R-3m), Ba5Nb4O15 (P-3m1) and Ba4Nb2O9 (P6_3/m), and lies 6 meV per atom below the end members in this structure, from which the mixing energy is taken.", "The structure is the supercell's average, in Ba3Nb2O8's symmetry, and the atoms lie up to 0.20 Å from its sites. A learned potential took the relaxation's first steps, and DFT finished it.", "The formation energy is relative to bcc Ba, black As (not its usual form), bcc Nb and O₂ molecules."]}, "run_times": {"this_property": ["r²SCAN single point, 2 runs (13 atoms): 8 s (196 k-points) and 9 s (50 k-points, spin-polarised) on 4 vCPUs (Intel Xeon 6975P-C).", "r²SCAN relaxation (13 atoms, 50 k-points, 4 steps): 6 s on 4 vCPUs (AMD EPYC 9R45).", "r²SCAN single point with band energies, 2 runs (13 atoms, 50 k-points): 9 s (bands at 16 k-points) and 11 s (bands at 49 k-points) on 4 vCPUs (Intel Xeon 6975P-C).", "The learned potential PET-MAD, first guess at the structure, which DFT may not use (13 atoms): 47 s on 4 vCPUs (Intel Xeon).", "r²SCAN single point, 5 runs (13 atoms): from 12 s (196 k-points) to 14 s (80 k-points) on 4 vCPUs (AMD EPYC), summing to 65 s.", "r²SCAN relaxation, 2 runs (13 atoms): 13 s (36 k-points, 7 steps) and 14 s (4×4×4 k-mesh, 5 steps) on 4 vCPUs (AMD EPYC).", "r²SCAN relaxation (130 atoms, 2×2×2 k-mesh, 6 steps): 2.2 min on 16 vCPUs (AMD EPYC).", "r²SCAN single point with band energies, 5 runs (13 atoms): from 7 s (10 k-points, bands at 4 k-points) to 15 s (4×4×4 k-mesh, bands at 48 k-points) on 4 vCPUs (AMD EPYC), summing to 47 s.", "r²SCAN single point with band energies (130 atoms, 1 k-point, bands at 8 k-points): 51 s on 16 vCPUs (AMD EPYC).", "The learned potential PET-MAD, relaxations of the shaken end members, with the choice of their supercell (130 atoms): 2.2 min on 4 vCPUs (Intel Xeon).", "HSE06 single point with band energies, 4 runs (13 atoms, bands at 4 k-points): from 14 s (25 k-points) to 31 s (10 k-points) on 16 vCPUs (AMD EPYC), summing to 89 s.", "icet and the learned potential PET-MAD, search for a special quasirandom structure, and its relaxation to start DFT from (130 atoms): 76 s on 4 vCPUs (AMD EPYC).", "r²SCAN+SOC single point with band energies, 2 runs (13 atoms, 10 k-points, bands at 4 k-points): 15 to 16 s each on 4 vCPUs (AMD EPYC).", "HSE06 single point with unfolded bands (130 atoms, 1 k-point, bands at 4 k-points): 44 min on 32 vCPUs (AMD EPYC).", "Together these used 25 vCPU-hours.", "Its runs, timed or not, include those on its pure end members."]}}